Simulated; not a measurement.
{"formula": "KSbF6", "space_group": "Ia-3", "property": "band gap", "method": {"name": "HSE06, without phonons or spin–orbit coupling, but for the values that name the coupling", "program": "dft"}, "notes": ["The change that spin–orbit coupling makes to the gap is from HSE06 made self-consistent with it."], "structure": {"cell": {"a": 10.147}, "sites": [["K", "8a", 0, 0, 0], ["Sb", "8b", 0.25, 0.25, 0.25], ["F", "48e", 0.109, 0.1426, 0.3088]], "relaxed_in": "r²SCAN", "starting_structure": "a calculated one from the Materials Project"}, "values": {"band_gap_eV": 7.79, "gap_type": "indirect", "valence_top_at": "H", "conduction_bottom_at": "Γ", "least_direct_gap_eV": 7.86, "least_direct_gap_at": "Γ", "band_gap_with_spin_orbit_eV": 7.79, "least_direct_gap_with_spin_orbit_eV": 7.85}, "ground_state": {"method": "r²SCAN", "program": "dft", "energy_above_hull_meV_per_atom": 0, "band_gap_eV": 6.31, "band_gap_with_spin_orbit_eV": 6.31, "magnetic_order": "none"}, "notes_on_the_results": {"on_the_method": {"known_error": "In our tests on 19 halides to which it gave over 6 eV, HSE06 was 2 eV narrower than the measured gap on average."}}, "run_times": {"this_property": ["HSE06 single point with band energies (32 atoms, 3×3×3 k-mesh, bands at 3 k-points): 36 s on 16 vCPUs (AMD EPYC).", "HSE06 single point (32 atoms, 2×2×2 k-mesh): 12 s on 16 vCPUs (AMD EPYC).", "HSE06+SOC single point (32 atoms, 2×2×2 k-mesh): 48 s on 32 vCPUs (AMD EPYC).", "Together these used 38 vCPU-minutes."]}}